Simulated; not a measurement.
{"formula": "IrSn3S", "space_group": "C2/c", "property": "Bader charges", "method": {"name": "r²SCAN, with Bader's analysis of the density", "program": "our DFT code", "known_error": "In our tests on over 100 crystals, our DFT code's and VASP's mean charges of an element differed by 0.01 e in the median, and by about 0.3 e at most, in perchlorates, where our DFT code's match a calculation with all the electrons."}, "notes": ["Sites are numbered by element in the order of the structure's list, and are given only where an element's atoms differ by 0.05 e or more.", "A Bader charge is not an oxidation state: in a salt it's usually smaller, and in an alloy it also counts how the atoms share the space.", "Our own script averages the atoms' charges, and gives any maximum of the density on a bond between two like atoms of a non-metal or metalloid to those atoms.", "The values leave out spin–orbit coupling.", "The remaining notes are on the crystal's structure and ground state.", "The ground state's two gaps alone don't show whether spin–orbit coupling has inverted the bands."], "caution": "The crystal's structure or ground state is in some doubt; see the notes after the results.", "values": {"mean_charges_e": {"Ir": -1.27, "Sn": 0.77, "S": -1.06}, "charges_of_unlike_sites_e": {"Sn1": 0.62, "Sn2": 0.82, "Sn3": 0.88}, "mean_basin_volumes_Å3": {"Ir": 24.9, "Sn": 22.4, "S": 27.0}}, "structure": {"cell": {"a": 11.92, "b": 7.1, "c": 11.949, "beta": 109.49}, "sites": [["Ir", "4c", 0.25, 0.25, 0], ["Ir", "4e", 0, 0.241, 0.25], ["Sn", "8f", 0.0466, 0.1878, 0.0465], ["Sn", "8f", 0.1479, 0.4992, 0.8456], ["Sn", "8f", 0.1688, 0.0014, 0.8366], ["S", "8f", 0.1447, 0.2657, 0.6503]], "relaxed_in": "r²SCAN", "starting_structure": "a calculated one from the Alexandria database"}, "ground_state": {"method": "r²SCAN", "program": "our DFT code", "energy_above_hull_meV_per_atom": 15, "magnetic_order": "none"}, "notes_on_the_results": {"notes": ["The remaining notes are on the crystal's structure and ground state.", "In r²SCAN, a gap as narrow as this crystal's is often half the real one, or less."]}, "run_times": {"this_property": ["Our DFT code, r²SCAN single point with Bader charges (20 atoms, 96 k-points): 34 s on 16 vCPUs (Intel Xeon)."]}}